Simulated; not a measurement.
{"formula": "Ba3AlAs3", "space_group": "Pnma", "property": "orbital make-up of the electronic states", "method": {"name": "r²SCAN+rVV10, with Löwdin's projections of the states", "program": "our DFT code", "known_error": "In our tests on 61 crystals, our DFT code and VASP agreed within 0.05 eV on a centre and 1 point on a share nine times in ten, but another choice of orbitals often changes a share by 10 to 60% of itself, and typically moves a centre by 0.1 eV, or by 0.3 for an early metal's d and 0.7 for a metal's p."}, "notes": ["Our DFT code projects the states on free atoms' orbitals, made orthogonal by Löwdin's method, and our own script averages over energy, so counts and shares are approximate.", "A shell's centre is the mean energy of the middle 80% of its filled states, over all its element's atoms, and its marks are the means around their 10% and 90% points. Its count includes its share of the bonds, so a formally empty shell has one too.", "Energies are from the valence-band top, and states are counted down to −17 eV. A shell may have gaps between its marks, so its centre is a mean and needn't be a level. Weight in a distant band can pull a mark far out, and the centre too.", "The shares of the highest filled and the lowest empty state are means over any states that are degenerate with them. Those within 0.3 eV can differ, since a flatter band nearby can outweigh that state.", "The rest of the states lies in shells that aren't named, such as most elements' outer s, or in no orbital, as between the atoms. Most metals' empty p shells aren't projected on, so their neighbours' counts and shares take in part of that weight.", "The empty d shell of Ba is projected on for the shares, and not for the counts.", "The d shell of Ba is wide enough to take in part of the neighbours' states, so its weight in the filled states can be too high.", "These states are calculated without spin–orbit coupling, which would split Ba 5p."], "caution": "The crystal's structure or ground state is in some doubt; see the notes after the results.", "values": {"filled_shells": {"Ba 5p": {"electrons_per_atom": 6.0, "centre_eV": -13.07, "lower_mark_eV": -13.5, "upper_mark_eV": -12.2}, "Al 3p": {"electrons_per_atom": 2.0, "centre_eV": null, "lower_mark_eV": null, "upper_mark_eV": -1.6}, "As 4s": {"electrons_per_atom": 1.7, "centre_eV": -9.47, "lower_mark_eV": -11.0, "upper_mark_eV": -7.3}, "As 4p": {"electrons_per_atom": 4.6, "centre_eV": -1.3, "lower_mark_eV": -3.5, "upper_mark_eV": -0.4}}, "shares_within_0.3_eV_of_the_valence_band_top_percent": {"As 4p": 80, "Ba 5d": 15, "Al 3p": 1, "the rest": 4}, "shares_within_0.3_eV_of_the_conduction_band_bottom_percent": {"Ba 5d": 54, "Al 3p": 20, "As 4p": 10, "As 4s": 5, "the rest": 12}, "shares_of_the_highest_filled_state_percent": {"As 4p": 83, "Ba 5d": 14, "the rest": 3}, "shares_of_the_lowest_empty_state_percent": {"Ba 5d": 58, "Al 3p": 20, "As 4p": 7, "As 4s": 4, "the rest": 11}}, "structure": {"cell": {"a": 13.871, "b": 4.534, "c": 14.203}, "sites": [["Ba", "4c", 0.0851, 0.25, 0.1058], ["Ba", "4c", 0.2768, 0.25, 0.3009], ["Ba", "4c", 0.3686, 0.25, 0.9969], ["Al", "4c", 0.0591, 0.25, 0.7061], ["As", "4c", 0.032, 0.25, 0.342], ["As", "4c", 0.0829, 0.25, 0.8792], ["As", "4c", 0.224, 0.25, 0.6292]], "relaxed_in": "r²SCAN+rVV10", "starting_structure": "a guess, made by putting other elements into another crystal's structure, and relaxing or resizing it with learned potentials"}, "ground_state": {"method": "r²SCAN+rVV10", "program": "our DFT code", "energy_above_hull_meV_per_atom": 35, "magnetic_order": "none"}, "notes_on_the_results": {"notes": ["Part of Al 3p lies far down, among the s bands, which pull its lower mark down to −10.9 eV, and can pull its centre too, which comes out at −4.19 eV, so neither is given as a value.", "The highest energy at which Ba 5p holds most of the states is −12.62 eV, and the next band begins 2.10 eV above that.", "The remaining notes are on the crystal's structure and ground state.", "The crystal lies 35 meV per atom above another structure of this formula, a measured one (COD 1540502) in space group Cmce.", "At its size, the gap in r²SCAN+rVV10 is typically 20 to 40% too narrow, by our tests, and can be under half the real one."]}, "run_times": {"this_property": ["Our DFT code, r²SCAN+rVV10 single point with density of states, 2 runs (28 atoms, 63 k-points, 192-point k-mesh for the density of states): 2.3 to 4.1 min each on 16 vCPUs (Intel Xeon).", "Of these, the runs added for the analysis of the shells (methods run: r²SCAN+rVV10) used 66 vCPU-minutes.", "Of these, the runs added for the analysis of the band edges (methods run: r²SCAN+rVV10) used 36 vCPU-minutes.", "A calculation may also rest on runs that weren't added for it."]}}